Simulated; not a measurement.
{"formula": "SrF3", "space_group": "P2_1/m", "property": "Bader charges", "method": {"name": "r²SCAN, with Bader's analysis of the density", "program": "our DFT code", "known_error": "In our tests on over 100 crystals, our DFT code's and VASP's mean charges of an element differed by 0.01 e in the median, and by about 0.3 e at most, in perchlorates, where our DFT code's match a calculation with all the electrons."}, "notes": ["Sites are numbered by element in the order of the structure's list, and are given only where an element's atoms differ by 0.05 e or more.", "A Bader charge is not an oxidation state: in a salt it's usually smaller, and in an alloy it also counts how the atoms share the space.", "Our own script averages the atoms' charges, and gives any maximum of the density on a bond between two like atoms of a non-metal or metalloid to those atoms.", "The remaining notes are on the crystal's structure and ground state.", "Where the moments lie on non-metals, the gap in r²SCAN can be far narrower than a hybrid functional's.", "r²SCAN can choose the wrong magnetic order, or give one to a crystal that really has none."], "caution": "The crystal's structure or ground state is in some doubt; see the notes after the results.", "values": {"mean_charges_e": {"Sr": 1.74, "F": -0.58}, "charges_of_unlike_sites_e": {"F1": -0.47, "F2": -0.42, "F3": -0.85}, "mean_basin_volumes_Å3": {"Sr": 15.9, "F": 13.3}}, "structure": {"cell": {"a": 4.307, "b": 4.158, "c": 6.255, "beta": 94.63}, "sites": [["Sr", "2e", 0.2259, 0.25, 0.2834], ["F", "2e", 0.0874, 0.25, 0.8717], ["F", "2e", 0.5362, 0.25, 0.8744], ["F", "2e", 0.747, 0.25, 0.4673]], "relaxed_in": "r²SCAN", "starting_structure": "a calculated one from the Materials Project"}, "ground_state": {"method": "r²SCAN", "program": "our DFT code", "energy_above_hull_meV_per_atom": 48, "magnetic_order": "antiferromagnetic"}, "notes_on_the_results": {"notes": ["The remaining notes are on the crystal's structure and ground state.", "Learned potentials relaxed some other structures of this formula and put them higher, and DFT didn't calculate them, so one may still be lower."]}, "run_times": {"this_property": ["Our DFT code, r²SCAN single point with Bader charges (16 atoms, 180 k-points, spin-polarised): 15 s on 16 vCPUs (AMD EPYC)."]}}